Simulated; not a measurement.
{"formula": "Cu2MnTiS4", "space_group": "I-42m", "property": "dielectric response", "method": {"name": "r²SCAN finite displacements for the vibrations and the Born charges, by forces and Berry phases, and HSE06 perturbation theory for the electronic permittivity, at 0 K, in its magnetic order and averaged over that order's domains", "program": "dft", "known_error": "In our tests of this method on magnetic insulators in which HSE06 gave a value, most of them with a U, the electronic permittivity was typically 5% from the measured one (12 crystals, whose mean errors reached 10%), and the static one typically 7% (15, many measured at room temperature, whose mean errors reached 21%)."}, "notes": ["Perturbation theory here doesn't take r²SCAN with spin, so the electronic permittivity is HSE06's, on the same structure.", "The indices and the reflectance, at normal incidence, hold well below the gap and above the vibrations, and the polarisability is by Clausius and Mossotti's relation. A single permittivity is a mean over directions, and the single index and the reflectance follow from the mean electronic permittivity. The principal indices are listed lowest first, and the birefringence is their spread.", "Tensors have x along a and y in the plane of a and b, and a Born tensor is that of the atom at its site's listed position, with a row for each direction of the field.", "The listed frequencies are harmonic, at Γ and transverse, with each degenerate set given once. Stability away from Γ wasn't calculated.", "The static permittivity is for a cell that keeps its shape, so it leaves out any part from a piezoelectric strain.", "The remaining notes are on the crystal's structure and ground state.", "r²SCAN can choose the wrong magnetic order, or give one to a crystal that really has none."], "caution": "Some of these results are doubtful; see the notes after them.", "values": {"static_permittivity": 10.7, "electronic_permittivity": 7.84, "ionic_permittivity": 2.91, "refractive_index": 2.8, "principal_refractive_indices": [2.753, 2.753, 2.89], "birefringence": 0.137, "reflectance_below_the_gap": 0.224, "electronic_polarisability_Å3_per_formula_unit": 25.6, "static_permittivity_tensor": [[10.7, 0, 0], [0, 10.7, 0], [0, 0, 10.8]], "electronic_permittivity_tensor": [[7.58, 0, 0], [0, 7.58, 0], [0, 0, 8.35]], "born_charges_e": [{"site": "Cu", "mean": 0.63, "tensor": [[0.61, -0.19, 0], [0.19, 0.61, 0], [0, 0, 0.69]]}, {"site": "Mn", "mean": 2.18, "tensor": [[2.5, 0, 0], [0, 2.5, 0], [0, 0, 1.56]]}, {"site": "Ti", "mean": 3.98, "tensor": [[3.74, 0, 0], [0, 3.74, 0], [0, 0, 4.46]]}, {"site": "S", "mean": -1.86, "tensor": [[-1.86, -1.12, 0.5], [-1.12, -1.86, 0.5], [0.74, 0.74, -1.85]]}], "infrared_active_frequencies_cm-1": [75, 97, 108, 156, 180, 252, 286, 290, 400, 405], "permittivity_that_each_adds": [0.11, 0.11, 0.02, 0.05, 0.14, 0.27, 0.16, 0.47, 1.0, 0.59], "other_optical_frequencies_cm-1": [63, 277, 278, 284, 360], "highest_polar_longitudinal_frequency_cm-1": 447}, "structure": {"cell": {"a": 5.406, "c": 10.54}, "sites": [["Cu", "4d", 0, 0.5, 0.25], ["Mn", "2a", 0, 0, 0], ["Ti", "2b", 0, 0, 0.5], ["S", "8i", 0.2414, 0.2414, 0.3708]], "relaxed_in": "r²SCAN", "starting_structure": "a calculated one from the Alexandria database"}, "ground_state": {"method": "r²SCAN", "program": "dft", "energy_above_hull_meV_per_atom": 36, "magnetic_order": "antiferromagnetic"}, "notes_on_the_results": {"notes": ["Of the 2.91 that the ions add to the mean permittivity, 1.00 comes from the vibration at 400 cm⁻¹ (kinetic energy 54% S and 46% Ti), 0.59 from that at 405 cm⁻¹ (53% S and 47% Ti) and 0.47 from that at 290 cm⁻¹ (72% S and 26% Mn). The lowest vibration that adds 0.1 or more is at 75 cm⁻¹ (39% Cu, 33% Mn and 24% S), and adds 0.11. The polar vibrations' mean frequency, weighted by what each adds and taken over inverse squares, is 219 cm⁻¹.", "The lowest optical vibration's kinetic energy is 87% Cu and 13% S, and the highest one's 53% S and 47% Ti.", "Where the gap without exact exchange is narrow or closed, as it is here, HSE06's electronic permittivity can be far off.", "For comparison, the crystal was relaxed again and calculated wholly in PBEsol, with a U of 3.9 eV on Mn. Its volume there is 1.4% smaller. Its gap on the k-mesh is then 0.81 eV. That gives a mean electronic permittivity of 11.03 and a static one of 14.0, with the lowest vibration at 55 cm⁻¹. That relaxation, and any run in PBEsol with phonons or Berry phases, count in this record's times, but not in its values.", "The remaining notes are on the crystal's structure and ground state.", "Without a U, the gap in r²SCAN of a compound with moments on an open d shell can be several times too narrow."]}, "run_times": {"this_property": ["r²SCAN finite-difference Γ-point phonons with their ground state (16 atoms, 72 k-points, spin-polarised): 12 min on 16 vCPUs (Intel Xeon).", "r²SCAN single point with Berry-phase polarisation, 18 runs (16 atoms, 180 k-points, spin-polarised): 28 s to 2.2 min each on 16 vCPUs (Intel Xeon), summing to 21 min.", "HSE06 single point (16 atoms, 36 k-points, spin-polarised): 79 s on 16 vCPUs (Intel Xeon).", "HSE06 DFPT permittivity and Born charges with their ground state (16 atoms, 36 k-points, further k-points of its own for the field's response, spin-polarised): 11 min on 32 vCPUs (Intel Xeon).", "PBEsol+U single point, 2 runs (16 atoms, spin-polarised): 45 s (36 k-points) and 72 s (128 k-points) on 4 vCPUs (Intel Xeon).", "PBEsol+U relaxation (16 atoms, 60 k-points, spin-polarised, 6 steps): 19 s on 16 vCPUs (Intel Xeon).", "PBEsol+U single point with band energies, 2 runs (16 atoms, 128 k-points, spin-polarised): 42 s (bands at 13 k-points) and 50 s (bands at 102 k-points) on 16 vCPUs (Intel Xeon).", "PBEsol+U single point with band energies (16 atoms, 128 k-points, bands at 7 k-points, spin-polarised): 76 s on 4 vCPUs (Intel Xeon).", "PBEsol+U DFPT Γ-point phonons, permittivity and Born charges with their ground state (16 atoms, 72 k-points, further k-points of its own for the field's response, spin-polarised): 3.8 min on 16 vCPUs (Intel Xeon).", "Together these used 17 vCPU-hours."]}}